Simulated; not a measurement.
{"formula": "NbAl12", "space_group": "Im-3", "property": "electric field gradients and quadrupole couplings", "method": {"name": "r²SCAN", "program": "dft", "known_error": "In our tests on 74 crystals, 83 quadrupole couplings of various elements lay typically 10% from the measured ones, and within 25% four times in five, though small ones can be far off."}, "notes": ["The gradients are for atoms at rest. Vzz is the tensor's principal value of largest size. A coupling is the size of eQVzz/h, for the isotope's tabulated quadrupole moment Q (Stone, IAEA, INDC(NDS)-0833, 2021)."], "structure": {"cell": {"a": 7.625}, "sites": [["Nb", "2a", 0, 0, 0], ["Al", "24g", 0, 0.1888, 0.3074]], "relaxed_in": "r²SCAN", "starting_structure": "a calculated one, made by putting other elements into a structure from the Materials Project or the Crystallography Open Database and relaxing it with the learned potential PET-OMat"}, "values": {"sites": {"Nb": {"Vzz_1e21_V_per_m2": 0.0}, "Al": {"Vzz_1e21_V_per_m2": -2.15, "asymmetry": 0.42, "Vzz_axis": "along ⟨110⟩ (towards a neighbouring Nb)", "isotope": "27Al", "quadrupole_coupling_size_MHz": 7.61, "highest_NQR_line_MHz": 2.21}}}, "ground_state": {"method": "r²SCAN", "program": "dft", "energy_above_hull_meV_per_atom": 84, "magnetic_order": "none"}, "notes_on_the_results": {"notes": ["By Löwdin's projections, Al's p orbital along the axis of Vzz holds 0.75 electrons, and the two across it 0.65 each on average. These counts move charge from anions to cations, so they compare only between sites with like neighbours, and to about 0.03 electron. In our tests an imbalance of under 0.2 electron followed the gradient poorly."]}, "run_times": {"this_property": ["r²SCAN single point with electric field gradients (13 atoms, 864 k-points): 4 s on 16 vCPUs (AMD EPYC).", "r²SCAN single point with electric field gradients (13 atoms, 8×8×8 k-mesh): 8 s on 4 vCPUs (AMD EPYC).", "r²SCAN single point (13 atoms, 8×8×8 k-mesh): 8 s on 4 vCPUs (AMD EPYC).", "Together these used 2.1 vCPU-minutes."]}}